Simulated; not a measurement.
{"formula": "Sr2Au2Ge3", "space_group": "Cmcm", "property": "electric field gradients and quadrupole couplings", "method": {"name": "r²SCAN", "program": "dft", "known_error": "These runs use's own PAW data, which differ from the ground state's."}, "notes": ["The gradients are for atoms at rest. Vzz is the tensor's principal value of largest size. A coupling is the size of eQVzz/h, for the isotope's tabulated quadrupole moment Q (Stone, IAEA, INDC(NDS)-0833, 2021). A site's number counts its element's sites in the structure's order.", "Spin–orbit coupling is left out, which can move the gradients at and beside Au. In our tests it moved some heavy elements' by next to nothing, and Bi's in Bi₂Se₃ by over half."], "caution": "Some of these results are doubtful; see the notes after them.", "values": {"sites": {"Sr1": {"Vzz_1e21_V_per_m2": -0.6, "asymmetry": 0.4, "isotope": "87Sr", "quadrupole_coupling_size_MHz": 4.44, "highest_NQR_line_MHz": 0.731}, "Sr2": {"Vzz_1e21_V_per_m2": -3.17, "asymmetry": 0.12, "isotope": "87Sr", "quadrupole_coupling_size_MHz": 23.4, "highest_NQR_line_MHz": 3.89}, "Au": {"Vzz_1e21_V_per_m2": 13.0, "asymmetry": 0.77, "Vzz_axis": "along a", "isotope": "197Au", "quadrupole_coupling_size_MHz": 173, "highest_NQR_line_MHz": 94.4}, "Ge1": {"Vzz_1e21_V_per_m2": -7.71, "asymmetry": 0.17, "isotope": "73Ge", "quadrupole_coupling_size_MHz": 36.5, "highest_NQR_line_MHz": 6.07}, "Ge2": {"Vzz_1e21_V_per_m2": -3.67, "asymmetry": 0.6, "isotope": "73Ge", "quadrupole_coupling_size_MHz": 17.4, "highest_NQR_line_MHz": 2.82}}}, "structure": {"cell": {"a": 4.641, "b": 19.463, "c": 7.134}, "sites": [["Sr", "4c", 0, 0.0607, 0.25], ["Sr", "4c", 0, 0.84, 0.25], ["Au", "8f", 0, 0.3174, 0.5548], ["Ge", "4c", 0, 0.2283, 0.25], ["Ge", "8f", 0, 0.4437, 0.0771]], "relaxed_in": "r²SCAN", "starting_structure": "a calculated one from the Alexandria database"}, "ground_state": {"method": "r²SCAN", "program": "dft", "energy_above_hull_meV_per_atom": 66, "magnetic_order": "none"}, "notes_on_the_results": {"notes": ["By Löwdin's projections in the DFT code, Au's d orbitals hold 9.63 electrons, and dxy + dx²−y² − (dxz + dyz)/2 − dz² is 0.00, with z along the axis of Vzz. These counts move charge from anions to cations, so they compare only between sites with like neighbours, and to about 0.03 electron. A positive imbalance makes Vzz more positive, but uneven p orbitals, which aren't counted, often outweigh it.", "The gradient at Au is less sure than the known error says. Those of linear gold(I) were 11 to 38% too small, and those of square-planar gold(III) up to 1.9 mm/s off, most of all where the measured one is near zero.", "At Sr1, Sr2, Ge1 and Ge2, a coarser mesh of k-points may change the gradient by up to a quarter, or by 0.04 × 10²¹ V/m² where it is small."]}, "run_times": {"this_property": ["r²SCAN single point with electric field gradients (14 atoms, 756 k-points): 1.9 min on 4 vCPUs (Intel Xeon).", "r²SCAN single point with electric field gradients on a coarser k-mesh as a check (14 atoms, 360 k-points): 2.2 min on 4 vCPUs (Intel Xeon).", "r²SCAN single point (14 atoms, 360 k-points): 26 s on 16 vCPUs (Intel Xeon).", "Together these used 24 vCPU-minutes."]}}